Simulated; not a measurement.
{"material": "TiN on Ge(111)", "family": "metallic compounds on silicon and germanium", "design": {"semiconductor": "Ge", "face": "(111)", "contact": "TiN"}, "name": "TiN on Ge(111)", "semiconductor": "Ge", "semiconductor_face": "(111)", "contact": "TiN", "contact_structure": "rock salt", "contact_space_group": "Fm-3m", "spin": "none, so any magnetic order is left out", "terminating_element": null, "segregated_element": null, "method": "Periodic cells of alternating semiconductor and contact, each with two interfaces and its own orientation of the contact, which takes the strain. The learned potential PET-MAD chose each cell's endings and arrangement. Our DFT code then relaxed all but the semiconductor's middle in r²SCAN (PAW, 480 eV). A barrier joins r²SCAN's Fermi level to the bulk's HSE06 band edges through the electrostatic potential in that middle, with spin–orbit coupling in the valence edge. It and the interface energy are means of the cell's two interfaces. The interface energy is against the bulk semiconductor and the strained contact, whose strain energy is the learned potential's, at the chemical potentials given, which are in the middle of any range that is left free, and against the pure element for any added atoms. That with no reservoir has each cell at the potentials that favour it least, of those that the two crystals allow. A relaxation has settled once its forces are under 0.12 eV/Å and the next step promises under 0.03 eV, or once they are under 0.35 eV/Å and two steps have gained under 0.03 eV.", "check_against_measurements": {"summary": "This method failed its comparison with measurements on such contacts. Against published barriers of 12 compound contacts on Si and Ge, half of them sputtered nitrides and most with one reading, it was 0.30 eV off (root mean square). The difference between two contacts was 0.36 eV off, which is worse than the 0.26 eV of predicting none, and had the right sign in only 7 of 18 pairs that differ by 0.2 eV or more. Three of the nitrides, including the worst miss, had an amorphous layer at the interface, which the calculation lacks, but it fails without them too. SiGe and interface energies are unchecked. So these values are this method's, and aren't known to be a real contact's.", "properties": {}}, "known_limit": "In the comparison with measurements, six of the seven contacts on Ge whose electron barriers were calculated under 0.35 eV measure 0.49 to 0.60 eV. So a low calculated electron barrier on Ge, or a high one for holes, is probably not a real contact's.", "notes": ["every interface is clean and at 0 K; the search lets the outer 3 to 4 Å of each crystal mix, which for a reactive metal can take up most or all of the contact, as that may be only 11 Å thick", "the search is short and can miss the lowest arrangement, and the barriers have no image lowering or band bending", "the k-mesh is shifted to leave out the zone's centre, so states at a band's very edge aren't sampled; a negative barrier means that the Fermi level lies in the band, and its size is rough", "VASP supplied the band edges' small steps from the k-mesh to the true extrema, and the spin–orbit shift"], "caution": "Some of these results are doubtful; see the notes after them.", "electron_barrier_eV": 0.67, "hole_barrier_eV": -0.02, "hse06_band_gap_eV": 0.65, "interface_energy_J_per_m2": 1.79, "interface_energy_with_no_reservoir_J_per_m2": 3.79, "values_are": "means over the cells", "cells_without_a_result": 0, "barrier_standard_error_eV": 0.08, "barrier_standard_error_is": "from the 0.14 eV by which such a contact's cells usually scatter", "chemical_potentials_against_the_elements_eV": {"Ge": 0.0, "Ti": -1.95, "N": -1.95}, "cells": [{"contact_face": "(111)", "contact_strains_percent": [1.4, 1.4], "area_angstrom2": 55.8, "formula": "Ge62N35Ti42", "electron_barrier_eV": 0.7, "hole_barrier_eV": -0.05, "interface_energy_J_per_m2": 1.73, "k_mesh": [4, 4, 1], "largest_force_eV_per_angstrom": 0.024, "relaxation_settled": true, "thickest_mixed_layer_angstrom": 0.0, "contact_atoms": 77, "contact_atoms_over_3.6_angstrom_from_the_semiconductors": 63, "structure_from_the_learned_potential": {"lattice_angstrom": [[8.027, 0.0, 0.0], [-4.013, 6.951, 0.0], [-2.304, -0.318, 38.317]], "species": ["Ti", "Ti", "Ti", "Ti", "Ti", "Ti", "Ti", "N", "N", "N", "N", "N", "N", "N", "Ti", "Ti", "Ti", "Ti", "Ti", "Ti", "Ti", "Ge", "Ge", "Ge", "Ge", "Ge", "Ge", "Ge", "Ge", "Ge", "Ge", "Ge", "Ge", "Ge", "Ge", "Ge", "Ge", "Ge", "Ge", "Ge", "Ge", "Ge", "Ge", "Ge", "Ge", "Ge", "Ge", "Ge", "Ge", "Ge", "Ge", "Ge", "Ge", "Ge", "Ge", "Ge", "Ge", "Ge", "Ge", "Ge", "Ge", "Ge", "Ge", "Ge", "Ge", "Ge", "Ge", "Ge", "Ge", "Ge", "Ge", "Ge", "Ge", "Ge", "Ge", "Ge", "Ge", "Ge", "Ge", "Ge", "Ge", "Ge", "Ge", "Ti", "Ti", "Ti", "Ti", "Ti", "Ti", "Ti", "N", "N", "N", "N", "N", "N", "N", "Ti", "Ti", "Ti", "Ti", "Ti", "Ti", "Ti", "N", "N", "N", "N", "N", "N", "N", "Ti", "Ti", "Ti", "Ti", "Ti", "Ti", "Ti", "N", "N", "N", "N", "N", "N", "N", "Ti", "Ti", "Ti", "Ti", "Ti", "Ti", "Ti", "N", "N", "N", "N", "N", "N", "N"], "cartesian_positions_angstrom": [[6.022, 1.159, -15.536], [3.725, 3.151, -15.506], [0.87, 2.153, -15.508], [4.318, 6.117, -15.496], [1.433, 5.124, -15.506], [3.144, 0.156, -15.496], [-1.432, 4.154, -15.496], [4.292, 1.483, -14.318], [2.595, 6.443, -14.319], [-0.854, 2.495, -14.32], [1.444, 0.484, -14.283], [4.884, 4.477, -14.281], [-0.295, 5.46, -14.282], [2.012, 3.474, -14.285], [-0.298, 0.848, -13.213], [5.44, 2.788, -13.208], [0.892, 6.785, -13.21], [2.573, 1.816, -13.145], [3.165, 4.788, -13.14], [0.297, 3.815, -13.144], [-2.002, 5.792, -13.076], [6.023, 1.16, -11.135], [0.757, 2.243, -11.041], [3.381, 0.189, -11.036], [-1.534, 3.94, -11.036], [4.173, 6.325, -11.034], [3.689, 3.017, -11.04], [1.564, 5.171, -11.038], [2.021, 3.483, -8.91], [6.023, 1.161, -7.926], [-0.111, 6.979, -8.59], [-1.919, 3.562, -8.59], [-3.973, 6.843, -8.585], [0.082, 4.659, -7.766], [4.006, 4.561, -7.763], [1.954, 1.218, -7.766], [2.007, 1.158, -5.325], [0.0, 4.634, -5.325], [6.02, 1.158, -5.325], [4.013, 4.634, -5.325], [4.013, 2.317, -4.506], [2.007, 5.793, -4.506], [0.0, 2.317, -4.506], [-2.007, 5.793, -4.506], [4.013, 2.317, -2.048], [2.007, 5.793, -2.048], [0.0, 2.317, -2.048], [-2.007, 5.793, -2.048], [-2.007, 3.476, -1.229], [-4.013, 6.951, -1.229], [2.007, 3.476, -1.229], [0.0, 6.951, -1.229], [6.02, 3.476, 1.229], [4.013, 6.951, 1.229], [2.007, 3.476, 1.229], [0.0, 6.951, 1.229], [0.0, 4.634, 2.048], [2.007, 1.158, 2.048], [4.013, 4.634, 2.048], [6.02, 1.158, 2.048], [0.0, 4.634, 4.506], [2.007, 1.158, 4.506], [4.013, 4.634, 4.506], [6.02, 1.158, 4.506], [2.007, 5.793, 5.325], [4.013, 2.317, 5.325], [-2.007, 5.793, 5.325], [0.0, 2.317, 5.325], [4.021, 2.392, 7.765], [-1.954, 5.736, 7.764], [-0.08, 2.289, 7.764], [1.918, 3.392, 8.588], [0.107, -0.032, 8.588], [3.974, 0.109, 8.588], [2.0, 5.793, 7.918], [6.011, 3.47, 8.904], [-0.769, 4.721, 11.039], [4.322, 3.941, 11.039], [6.46, 1.786, 11.038], [-3.369, 6.768, 11.03], [3.835, 0.652, 11.032], [1.529, 3.016, 11.032], [2.001, 5.8, 11.135], [2.0, 1.169, 13.071], [-0.297, 3.143, 13.138], [4.859, 2.173, 13.138], [-2.575, 5.142, 13.141], [7.133, 0.176, 13.199], [2.588, 4.172, 13.204], [0.294, 6.11, 13.204], [-2.013, 3.485, 14.28], [0.292, 1.499, 14.277], [3.14, 2.482, 14.278], [-1.446, 6.475, 14.278], [0.851, 4.465, 14.313], [5.43, 0.515, 14.312], [3.732, 5.477, 14.313], [1.427, 2.808, 15.491], [-3.15, 6.805, 15.49], [3.704, 0.844, 15.49], [6.588, 1.836, 15.501], [-0.875, 4.809, 15.502], [4.296, 3.811, 15.502], [1.999, 5.803, 15.53], [0.276, 6.135, 16.726], [-2.586, 5.141, 16.722], [2.576, 4.142, 16.726], [2.002, 1.168, 16.724], [7.166, 0.179, 16.726], [-0.29, 3.154, 16.722], [4.868, 2.159, 16.722], [3.146, 2.494, 17.959], [0.279, 1.501, 17.959], [5.438, 0.51, 17.959], [0.852, 4.478, 17.959], [-2.014, 3.487, 17.959], [-1.441, 6.466, 17.959], [3.721, 5.473, 17.959], [3.721, 0.837, 19.157], [-3.159, 6.796, 19.156], [2.001, 5.803, 19.154], [1.428, 2.824, 19.156], [6.588, 1.831, 19.156], [-0.866, 4.809, 19.156], [4.295, 3.816, 19.155], [2.572, 4.149, 20.353], [-0.294, 3.156, 20.353], [4.866, 2.164, 20.352], [0.28, 6.133, 20.352], [-2.588, 5.141, 20.353], [1.997, 1.169, 20.352], [7.159, 0.176, 20.353], [3.147, 2.499, 21.583], [0.283, 1.499, 21.588], [5.447, 0.505, 21.583], [0.855, 4.48, 21.588], [-2.013, 3.486, 21.587], [-1.443, 6.461, 21.583], [3.722, 5.472, 21.585]]}, "structure_relaxed_in_r2scan": {"lattice_angstrom": [[8.027, 0.0, 0.0], [-4.013, 6.951, 0.0], [-2.279, -0.323, 38.394]], "species": ["Ti", "Ti", "Ti", "Ti", "Ti", "Ti", "Ti", "N", "N", "N", "N", "N", "N", "N", "Ti", "Ti", "Ti", "Ti", "Ti", "Ti", "Ti", "Ge", "Ge", "Ge", "Ge", "Ge", "Ge", "Ge", "Ge", "Ge", "Ge", "Ge", "Ge", "Ge", "Ge", "Ge", "Ge", "Ge", "Ge", "Ge", "Ge", "Ge", "Ge", "Ge", "Ge", "Ge", "Ge", "Ge", "Ge", "Ge", "Ge", "Ge", "Ge", "Ge", "Ge", "Ge", "Ge", "Ge", "Ge", "Ge", "Ge", "Ge", "Ge", "Ge", "Ge", "Ge", "Ge", "Ge", "Ge", "Ge", "Ge", "Ge", "Ge", "Ge", "Ge", "Ge", "Ge", "Ge", "Ge", "Ge", "Ge", "Ge", "Ge", "Ti", "Ti", "Ti", "Ti", "Ti", "Ti", "Ti", "N", "N", "N", "N", "N", "N", "N", "Ti", "Ti", "Ti", "Ti", "Ti", "Ti", "Ti", "N", "N", "N", "N", "N", "N", "N", "Ti", "Ti", "Ti", "Ti", "Ti", "Ti", "Ti", "N", "N", "N", "N", "N", "N", "N", "Ti", "Ti", "Ti", "Ti", "Ti", "Ti", "Ti", "N", "N", "N", "N", "N", "N", "N"], "cartesian_positions_angstrom": [[6.015, 1.162, -15.576], [3.721, 3.136, -15.545], [0.847, 2.159, -15.557], [4.301, 6.109, -15.529], [1.444, 5.133, -15.546], [3.134, 0.166, -15.532], [-1.424, 4.151, -15.533], [4.286, 1.475, -14.349], [2.59, 6.444, -14.354], [-0.863, 2.489, -14.35], [1.441, 0.48, -14.324], [4.878, 4.467, -14.321], [-0.301, 5.459, -14.328], [2.006, 3.47, -14.328], [-0.286, 0.833, -13.27], [5.44, 2.795, -13.257], [0.876, 6.774, -13.265], [2.571, 1.81, -13.187], [3.163, 4.791, -13.177], [0.29, 3.804, -13.187], [-2.0, 5.78, -13.121], [6.011, 1.138, -11.171], [0.755, 2.245, -11.068], [3.356, 0.113, -11.093], [-1.558, 3.96, -11.092], [4.2, 6.343, -11.086], [3.622, 3.004, -11.062], [1.554, 5.141, -11.075], [2.031, 3.461, -8.786], [6.031, 1.148, -7.921], [-0.084, 6.96, -8.626], [-1.932, 3.54, -8.629], [-3.971, 6.86, -8.629], [0.064, 4.642, -7.77], [4.013, 4.58, -7.768], [1.978, 1.187, -7.77], [2.007, 1.158, -5.325], [0.0, 4.634, -5.325], [6.02, 1.158, -5.325], [4.013, 4.634, -5.325], [4.013, 2.317, -4.506], [2.007, 5.793, -4.506], [0.0, 2.317, -4.506], [-2.007, 5.793, -4.506], [4.013, 2.317, -2.048], [2.007, 5.793, -2.048], [0.0, 2.317, -2.048], [-2.007, 5.793, -2.048], [-2.007, 3.476, -1.229], [-4.013, 6.951, -1.229], [2.007, 3.476, -1.229], [0.0, 6.951, -1.229], [6.02, 3.476, 1.229], [4.013, 6.951, 1.229], [2.007, 3.476, 1.229], [0.0, 6.951, 1.229], [0.0, 4.634, 2.048], [2.007, 1.158, 2.048], [4.013, 4.634, 2.048], [6.02, 1.158, 2.048], [0.0, 4.634, 4.506], [2.007, 1.158, 4.506], [4.013, 4.634, 4.506], [6.02, 1.158, 4.506], [2.007, 5.793, 5.325], [4.013, 2.317, 5.325], [-2.007, 5.793, 5.325], [0.0, 2.317, 5.325], [4.011, 2.374, 7.767], [-1.981, 5.766, 7.769], [-0.066, 2.312, 7.768], [1.929, 3.414, 8.627], [0.081, -0.005, 8.623], [3.966, 0.094, 8.627], [1.992, 5.806, 7.921], [5.993, 3.491, 8.787], [-0.764, 4.709, 11.063], [4.396, 3.951, 11.056], [6.466, 1.814, 11.07], [-3.362, 6.842, 11.089], [3.818, 0.614, 11.082], [1.548, 2.995, 11.089], [2.007, 5.819, 11.166], [1.992, 1.177, 13.115], [-0.297, 3.153, 13.181], [4.856, 2.166, 13.171], [-2.579, 5.147, 13.181], [7.143, 0.183, 13.259], [2.578, 4.162, 13.25], [0.278, 6.125, 13.264], [-2.014, 3.488, 14.321], [0.293, 1.499, 14.321], [3.14, 2.49, 14.314], [-1.45, 6.477, 14.317], [0.855, 4.468, 14.343], [5.429, 0.514, 14.347], [3.733, 5.483, 14.342], [1.416, 2.807, 15.526], [-3.142, 6.791, 15.525], [3.716, 0.848, 15.522], [6.575, 1.824, 15.538], [-0.856, 4.798, 15.55], [4.297, 3.821, 15.537], [2.003, 5.796, 15.568], [0.282, 6.134, 16.767], [-2.585, 5.136, 16.76], [2.58, 4.137, 16.766], [2.004, 1.165, 16.759], [7.173, 0.174, 16.765], [-0.284, 3.15, 16.762], [4.871, 2.157, 16.76], [3.159, 2.49, 18.005], [0.28, 1.503, 18.005], [5.436, 0.497, 18.011], [0.857, 4.476, 18.011], [-2.006, 3.481, 17.997], [-1.438, 6.46, 18.006], [3.724, 5.475, 18.013], [3.726, 0.838, 19.191], [-3.151, 6.793, 19.193], [2.012, 5.798, 19.194], [1.434, 2.818, 19.191], [6.593, 1.829, 19.194], [-0.855, 4.806, 19.192], [4.304, 3.817, 19.194], [2.58, 4.145, 20.381], [-0.282, 3.154, 20.389], [4.881, 2.16, 20.375], [0.302, 6.138, 20.375], [-2.568, 5.132, 20.38], [2.014, 1.16, 20.373], [7.176, 0.175, 20.38], [3.158, 2.498, 21.62], [0.297, 1.499, 21.626], [5.457, 0.502, 21.619], [0.868, 4.478, 21.626], [-2.004, 3.485, 21.624], [-1.434, 6.461, 21.62], [3.735, 5.47, 21.627]]}}, {"contact_face": "(111)", "contact_strains_percent": [1.4, 1.4], "area_angstrom2": 55.8, "formula": "Ge62N35Ti42", "electron_barrier_eV": 0.65, "hole_barrier_eV": -0.0, "interface_energy_J_per_m2": 1.76, "k_mesh": [4, 4, 1], "largest_force_eV_per_angstrom": 0.032, "relaxation_settled": true, "thickest_mixed_layer_angstrom": 0.0, "contact_atoms": 77, "contact_atoms_over_3.6_angstrom_from_the_semiconductors": 53, "structure_from_the_learned_potential": {"lattice_angstrom": [[8.027, 0.0, 0.0], [-4.013, 6.951, 0.0], [-4.29, 3.155, 38.336]], "species": ["Ti", "Ti", "Ti", "Ti", "Ti", "Ti", "Ti", "N", "N", "N", "N", "N", "N", "N", "Ti", "Ti", "Ti", "Ti", "Ti", "Ti", "Ti", "Ge", "Ge", "Ge", "Ge", "Ge", "Ge", "Ge", "Ge", "Ge", "Ge", "Ge", "Ge", "Ge", "Ge", "Ge", "Ge", "Ge", "Ge", "Ge", "Ge", "Ge", "Ge", "Ge", "Ge", "Ge", "Ge", "Ge", "Ge", "Ge", "Ge", "Ge", "Ge", "Ge", "Ge", "Ge", "Ge", "Ge", "Ge", "Ge", "Ge", "Ge", "Ge", "Ge", "Ge", "Ge", "Ge", "Ge", "Ge", "Ge", "Ge", "Ge", "Ge", "Ge", "Ge", "Ge", "Ge", "Ge", "Ge", "Ge", "Ge", "Ge", "Ge", "Ti", "Ti", "Ti", "Ti", "Ti", "Ti", "Ti", "N", "N", "N", "N", "N", "N", "N", "Ti", "Ti", "Ti", "Ti", "Ti", "Ti", "Ti", "N", "N", "N", "N", "N", "N", "N", "Ti", "Ti", "Ti", "Ti", "Ti", "Ti", "Ti", "N", "N", "N", "N", "N", "N", "N", "Ti", "Ti", "Ti", "Ti", "Ti", "Ti", "Ti", "N", "N", "N", "N", "N", "N", "N"], "cartesian_positions_angstrom": [[1.719, 6.627, -15.526], [3.426, 1.659, -15.525], [-1.151, 5.622, -15.526], [4.007, 4.636, -15.539], [6.319, 2.648, -15.502], [0.558, 0.681, -15.501], [1.13, 3.627, -15.502], [5.162, 1.328, -14.318], [0.57, 5.289, -14.319], [2.281, 0.336, -14.318], [2.856, 3.296, -14.317], [-2.282, 4.306, -14.318], [3.425, 6.303, -14.317], [-0.005, 2.317, -14.259], [4.006, 0.0, -13.221], [4.578, 2.999, -13.209], [2.308, 4.96, -13.209], [-2.887, 5.945, -13.21], [6.847, 0.998, -13.118], [1.725, 1.964, -13.118], [-0.562, 3.994, -13.122], [4.016, 4.637, -11.129], [-1.178, 5.729, -11.083], [1.639, 6.548, -11.083], [3.538, 1.628, -11.08], [1.435, 3.646, -11.023], [0.419, 0.42, -11.026], [6.171, 2.913, -11.024], [0.012, 6.951, -8.927], [4.016, 4.634, -7.905], [1.91, 3.492, -8.575], [0.072, 0.077, -8.577], [-1.968, 3.379, -8.574], [6.006, 1.091, -7.764], [-0.044, 4.688, -7.766], [2.082, 1.171, -7.766], [2.007, 1.158, -5.325], [0.0, 4.634, -5.325], [6.02, 1.158, -5.325], [4.013, 4.634, -5.325], [4.013, 2.317, -4.506], [2.007, 5.793, -4.506], [0.0, 2.317, -4.506], [-2.007, 5.793, -4.506], [4.013, 2.317, -2.048], [2.007, 5.793, -2.048], [0.0, 2.317, -2.048], [-2.007, 5.793, -2.048], [-2.007, 3.476, -1.229], [-4.013, 6.951, -1.229], [2.007, 3.476, -1.229], [0.0, 6.951, -1.229], [6.02, 3.476, 1.229], [4.013, 6.951, 1.229], [2.007, 3.476, 1.229], [0.0, 6.951, 1.229], [0.0, 4.634, 2.048], [2.007, 1.158, 2.048], [4.013, 4.634, 2.048], [6.02, 1.158, 2.048], [0.0, 4.634, 4.506], [2.007, 1.158, 4.506], [4.013, 4.634, 4.506], [6.02, 1.158, 4.506], [2.007, 5.793, 5.325], [4.013, 2.317, 5.325], [-2.007, 5.793, 5.325], [0.0, 2.317, 5.325], [-1.966, 5.742, 7.767], [-0.075, 2.307, 7.766], [4.027, 2.383, 7.765], [0.094, -0.012, 8.579], [1.934, 3.403, 8.577], [3.976, 0.095, 8.581], [2.003, 5.797, 7.9], [6.006, 3.475, 8.917], [-3.413, 6.807, 11.021], [3.844, 0.603, 11.023], [1.58, 3.055, 11.022], [-0.824, 4.72, 11.075], [4.372, 3.891, 11.075], [6.5, 1.859, 11.076], [2.008, 5.806, 11.124], [-1.448, 6.446, 13.117], [0.28, 1.528, 13.115], [3.181, 2.49, 13.115], [3.71, 5.479, 13.199], [0.876, 4.496, 13.201], [5.455, 0.49, 13.198], [6.022, 3.488, 13.212], [2.009, 1.172, 14.254], [7.175, 0.193, 14.307], [0.274, 6.136, 14.308], [2.592, 4.139, 14.308], [-2.578, 5.152, 14.31], [-0.277, 3.155, 14.309], [4.869, 2.161, 14.309], [-3.143, 6.815, 15.495], [3.711, 0.843, 15.495], [1.442, 2.812, 15.495], [2.008, 5.807, 15.53], [-0.86, 4.82, 15.518], [4.297, 3.816, 15.517], [6.601, 1.833, 15.517], [3.735, 5.479, 16.732], [-1.431, 6.47, 16.731], [0.294, 1.503, 16.731], [6.024, 3.489, 16.738], [5.446, 0.511, 16.732], [3.157, 2.493, 16.731], [0.866, 4.477, 16.732], [2.009, 1.172, 17.966], [4.875, 2.164, 17.967], [2.582, 4.15, 17.967], [0.288, 6.138, 17.967], [-0.283, 3.158, 17.967], [-2.578, 5.145, 17.967], [7.171, 0.179, 17.967], [-3.148, 6.798, 19.163], [3.731, 0.839, 19.165], [1.439, 2.826, 19.164], [-0.855, 4.812, 19.163], [6.598, 1.833, 19.163], [4.304, 3.819, 19.163], [2.012, 5.805, 19.162], [3.157, 2.496, 20.362], [6.021, 3.488, 20.362], [3.729, 5.474, 20.364], [5.45, 0.507, 20.362], [0.863, 4.482, 20.362], [-1.432, 6.466, 20.362], [0.29, 1.501, 20.362], [2.008, 1.165, 21.594], [4.877, 2.169, 21.594], [2.587, 4.152, 21.595], [0.298, 6.134, 21.594], [-0.281, 3.156, 21.588], [-2.578, 5.141, 21.595], [7.174, 0.174, 21.595]]}, "structure_relaxed_in_r2scan": {"lattice_angstrom": [[8.027, 0.0, 0.0], [-4.013, 6.951, 0.0], [-4.253, 3.169, 38.407]], "species": ["Ti", "Ti", "Ti", "Ti", "Ti", "Ti", "Ti", "N", "N", "N", "N", "N", "N", "N", "Ti", "Ti", "Ti", "Ti", "Ti", "Ti", "Ti", "Ge", "Ge", "Ge", "Ge", "Ge", "Ge", "Ge", "Ge", "Ge", "Ge", "Ge", "Ge", "Ge", "Ge", "Ge", "Ge", "Ge", "Ge", "Ge", "Ge", "Ge", "Ge", "Ge", "Ge", "Ge", "Ge", "Ge", "Ge", "Ge", "Ge", "Ge", "Ge", "Ge", "Ge", "Ge", "Ge", "Ge", "Ge", "Ge", "Ge", "Ge", "Ge", "Ge", "Ge", "Ge", "Ge", "Ge", "Ge", "Ge", "Ge", "Ge", "Ge", "Ge", "Ge", "Ge", "Ge", "Ge", "Ge", "Ge", "Ge", "Ge", "Ge", "Ti", "Ti", "Ti", "Ti", "Ti", "Ti", "Ti", "N", "N", "N", "N", "N", "N", "N", "Ti", "Ti", "Ti", "Ti", "Ti", "Ti", "Ti", "N", "N", "N", "N", "N", "N", "N", "Ti", "Ti", "Ti", "Ti", "Ti", "Ti", "Ti", "N", "N", "N", "N", "N", "N", "N", "Ti", "Ti", "Ti", "Ti", "Ti", "Ti", "Ti", "N", "N", "N", "N", "N", "N", "N"], "cartesian_positions_angstrom": [[1.692, 6.627, -15.557], [3.38, 1.646, -15.559], [-1.183, 5.603, -15.565], [3.97, 4.622, -15.582], [6.268, 2.637, -15.531], [0.529, 0.659, -15.532], [1.106, 3.633, -15.544], [5.122, 1.324, -14.35], [0.53, 5.289, -14.348], [2.245, 0.332, -14.354], [2.815, 3.299, -14.347], [-2.319, 4.304, -14.354], [3.385, 6.301, -14.344], [-0.044, 2.316, -14.294], [3.965, 0.005, -13.279], [4.541, 2.997, -13.258], [2.257, 4.96, -13.243], [-2.924, 5.955, -13.264], [6.805, 0.998, -13.14], [1.681, 1.962, -13.154], [-0.608, 3.995, -13.166], [4.002, 4.626, -11.158], [-1.226, 5.782, -11.118], [1.521, 6.508, -11.112], [3.573, 1.6, -11.112], [1.436, 3.577, -11.077], [0.406, 0.429, -11.08], [6.186, 2.921, -11.087], [0.057, 6.93, -8.818], [4.028, 4.631, -7.894], [1.942, 3.486, -8.612], [0.094, 0.059, -8.611], [-1.974, 3.39, -8.626], [6.039, 1.107, -7.77], [-0.027, 4.656, -7.775], [2.099, 1.164, -7.774], [2.007, 1.158, -5.325], [0.0, 4.634, -5.325], [6.02, 1.158, -5.325], [4.013, 4.634, -5.325], [4.013, 2.317, -4.506], [2.007, 5.793, -4.506], [0.0, 2.317, -4.506], [-2.007, 5.793, -4.506], [4.013, 2.317, -2.048], [2.007, 5.793, -2.048], [0.0, 2.317, -2.048], [-2.007, 5.793, -2.048], [-2.007, 3.476, -1.229], [-4.013, 6.951, -1.229], [2.007, 3.476, -1.229], [0.0, 6.951, -1.229], [6.02, 3.476, 1.229], [4.013, 6.951, 1.229], [2.007, 3.476, 1.229], [0.0, 6.951, 1.229], [0.0, 4.634, 2.048], [2.007, 1.158, 2.048], [4.013, 4.634, 2.048], [6.02, 1.158, 2.048], [0.0, 4.634, 4.506], [2.007, 1.158, 4.506], [4.013, 4.634, 4.506], [6.02, 1.158, 4.506], [2.007, 5.793, 5.325], [4.013, 2.317, 5.325], [-2.007, 5.793, 5.325], [0.0, 2.317, 5.325], [-1.985, 5.764, 7.775], [-0.094, 2.31, 7.771], [3.989, 2.366, 7.769], [0.062, -0.012, 8.61], [1.908, 3.416, 8.61], [3.974, 0.083, 8.625], [1.987, 5.797, 7.894], [5.96, 3.488, 8.817], [-3.449, 6.859, 11.075], [3.834, 0.568, 11.083], [1.583, 3.05, 11.077], [-0.798, 4.658, 11.112], [4.478, 3.93, 11.106], [6.446, 1.889, 11.107], [2.008, 5.809, 11.15], [-1.414, 6.443, 13.159], [0.31, 1.525, 13.148], [3.214, 2.489, 13.135], [3.748, 5.478, 13.238], [0.902, 4.483, 13.256], [5.478, 0.489, 13.25], [6.053, 3.482, 13.273], [2.035, 1.171, 14.288], [7.203, 0.188, 14.34], [0.298, 6.134, 14.346], [2.619, 4.136, 14.337], [-2.552, 5.148, 14.341], [-0.253, 3.155, 14.346], [4.896, 2.162, 14.343], [-3.128, 6.804, 15.537], [3.75, 0.849, 15.523], [1.462, 2.827, 15.525], [2.034, 5.815, 15.574], [-0.839, 4.834, 15.558], [4.313, 3.81, 15.55], [6.637, 1.84, 15.552], [3.753, 5.482, 16.77], [-1.414, 6.481, 16.767], [0.312, 1.507, 16.766], [6.037, 3.495, 16.771], [5.46, 0.517, 16.77], [3.169, 2.498, 16.767], [0.882, 4.482, 16.772], [2.026, 1.181, 18.002], [4.9, 2.167, 18.016], [2.605, 4.159, 18.01], [0.304, 6.136, 18.016], [-0.266, 3.161, 18.018], [-2.56, 5.149, 18.014], [7.18, 0.185, 18.011], [-3.138, 6.803, 19.199], [3.74, 0.843, 19.198], [1.454, 2.833, 19.197], [-0.848, 4.817, 19.198], [6.612, 1.838, 19.2], [4.311, 3.822, 19.202], [2.024, 5.812, 19.2], [3.16, 2.496, 20.389], [6.03, 3.494, 20.381], [3.739, 5.474, 20.397], [5.46, 0.519, 20.382], [0.864, 4.488, 20.382], [-1.415, 6.47, 20.387], [0.297, 1.506, 20.385], [2.012, 1.173, 21.629], [4.883, 2.174, 21.627], [2.596, 4.157, 21.632], [0.304, 6.138, 21.629], [-0.273, 3.16, 21.628], [-2.574, 5.148, 21.632], [7.179, 0.174, 21.632]]}}, {"contact_face": "(111)", "contact_strains_percent": [-1.6, -1.6], "area_angstrom2": 97.6, "formula": "Ge110N65Ti78", "electron_barrier_eV": 0.66, "hole_barrier_eV": -0.01, "interface_energy_J_per_m2": 1.87, "k_mesh": [4, 4, 1], "largest_force_eV_per_angstrom": 0.019, "relaxation_settled": true, "thickest_mixed_layer_angstrom": 0.0, "contact_atoms": 143, "contact_atoms_over_3.6_angstrom_from_the_semiconductors": 117, "structure_from_the_learned_potential": {"lattice_angstrom": [[-2.007, 10.427, 0.0], [-8.027, -6.951, 0.0], [0.147, 1.719, 38.756]], "species": ["Ti", "Ti", "Ti", "Ti", "Ti", "Ti", "Ti", "Ti", "Ti", "Ti", "Ti", "Ti", "Ti", "N", "N", "N", "N", "N", "N", "N", "N", "N", "N", "N", "N", "N", "Ti", "Ti", "Ti", "Ti", "Ti", "Ti", "Ti", "Ti", "Ti", "Ti", "Ti", "Ti", "Ti", "Ge", "Ge", "Ge", "Ge", "Ge", "Ge", "Ge", "Ge", "Ge", "Ge", "Ge", "Ge", "Ge", "Ge", "Ge", "Ge", "Ge", "Ge", "Ge", "Ge", "Ge", "Ge", "Ge", "Ge", "Ge", "Ge", "Ge", "Ge", "Ge", "Ge", "Ge", "Ge", "Ge", "Ge", "Ge", "Ge", "Ge", "Ge", "Ge", "Ge", "Ge", "Ge", "Ge", "Ge", "Ge", "Ge", "Ge", "Ge", "Ge", "Ge", "Ge", "Ge", "Ge", "Ge", "Ge", "Ge", "Ge", "Ge", "Ge", "Ge", "Ge", "Ge", "Ge", "Ge", "Ge", "Ge", "Ge", "Ge", "Ge", "Ge", "Ge", "Ge", "Ge", "Ge", "Ge", "Ge", "Ge", "Ge", "Ge", "Ge", "Ge", "Ge", "Ge", "Ge", "Ge", "Ge", "Ge", "Ge", "Ge", "Ge", "Ge", "Ge", "Ge", "Ge", "Ge", "Ge", "Ge", "Ge", "Ge", "Ge", "Ge", "Ge", "Ge", "Ge", "Ge", "Ge", "Ge", "Ge", "Ge", "Ge", "Ti", "Ti", "Ti", "Ti", "Ti", "Ti", "Ti", "Ti", "Ti", "Ti", "Ti", "Ti", "Ti", "N", "N", "N", "N", "N", "N", "N", "N", "N", "N", "N", "N", "N", "Ti", "Ti", "Ti", "Ti", "Ti", "Ti", "Ti", "Ti", "Ti", "Ti", "Ti", "Ti", "Ti", "N", "N", "N", "N", "N", "N", "N", "N", "N", "N", "N", "N", "N", "Ti", "Ti", "Ti", "Ti", "Ti", "Ti", "Ti", "Ti", "Ti", "Ti", "Ti", "Ti", "Ti", "N", "N", "N", "N", "N", "N", "N", "N", "N", "N", "N", "N", "N", "Ti", "Ti", "Ti", "Ti", "Ti", "Ti", "Ti", "Ti", "Ti", "Ti", "Ti", "Ti", "Ti", "N", "N", "N", "N", "N", "N", "N", "N", "N", "N", "N", "N", "N"], "cartesian_positions_angstrom": [[-5.559, 6.215, -15.648], [-2.615, 5.95, -15.646], [-3.856, 8.632, -15.647], [-4.79, -1.54, -15.654], [-4.31, 3.542, -15.651], [-8.951, 1.417, -15.651], [-6.017, 1.14, -15.664], [-7.26, 3.821, -15.637], [-3.072, 0.875, -15.637], [-7.719, -1.278, -15.639], [-6.495, -3.949, -15.608], [-1.373, 3.27, -15.605], [-0.152, 0.621, -15.604], [-3.396, -2.516, -14.427], [-4.161, 5.234, -14.425], [-2.463, 7.648, -14.423], [-4.632, 0.155, -14.432], [-5.857, 2.828, -14.431], [-7.56, 0.431, -14.431], [-7.106, 5.498, -14.395], [-1.693, -0.099, -14.39], [-1.223, 4.965, -14.392], [-6.337, -2.258, -14.399], [-2.916, 2.559, -14.394], [-8.797, 3.113, -14.394], [-8.024, -4.655, -14.336], [-4.011, 6.931, -13.265], [-3.257, -0.831, -13.258], [-5.694, 4.513, -13.258], [-9.1, -0.27, -13.255], [-4.925, -3.225, -13.249], [-2.786, 4.265, -13.242], [-2.314, 9.325, -13.24], [-4.48, 1.846, -13.266], [-6.172, -0.551, -13.271], [-7.4, 2.116, -13.265], [-7.872, -2.954, -13.141], [-6.627, -5.635, -13.139], [-1.548, 1.577, -13.134], [-6.017, 1.134, -11.192], [-5.541, 6.176, -11.12], [-2.592, 5.992, -11.118], [-3.906, 8.631, -11.117], [-4.803, -1.517, -11.126], [-8.915, 1.409, -11.111], [-4.336, 3.513, -11.115], [-7.695, -1.186, -11.076], [-7.183, 3.768, -11.075], [-3.179, 0.829, -11.07], [-6.31, -3.848, -11.022], [-1.549, 3.392, -11.021], [-0.166, 0.422, -11.024], [-4.004, 6.954, -8.974], [-8.021, -0.042, -8.75], [-6.056, 3.495, -8.739], [-3.956, 0.042, -8.72], [-1.95, 3.459, -8.551], [-8.029, -6.902, -8.553], [-6.057, -3.508, -8.551], [-6.017, 1.159, -7.903], [-3.973, -2.32, -7.844], [-4.02, 4.668, -7.84], [-2.026, 8.085, -7.835], [-8.02, -2.305, -7.726], [-8.016, 4.628, -7.727], [-1.999, 1.164, -7.72], [-8.027, -2.317, -5.325], [-2.007, 8.11, -5.325], [-6.02, 1.158, -5.325], [-8.027, 4.634, -5.325], [-2.007, 1.158, -5.325], [-4.013, 4.634, -5.325], [-4.013, -2.317, -5.325], [-6.02, -1.158, -4.506], [-8.027, 2.317, -4.506], [-4.013, 2.317, -4.506], [-6.02, 5.793, -4.506], [-8.027, -4.634, -4.506], [-2.007, 5.793, -4.506], [-2.007, -1.158, -4.506], [-6.02, -1.158, -2.048], [-8.027, 2.317, -2.048], [-4.013, 2.317, -2.048], [-6.02, 5.793, -2.048], [-8.027, -4.634, -2.048], [-2.007, 5.793, -2.048], [-2.007, -1.158, -2.048], [-4.013, 0.0, -1.229], [-6.02, 3.476, -1.229], [-2.007, 3.476, -1.229], [-4.013, 6.951, -1.229], [-6.02, -3.476, -1.229], [-8.027, 0.0, -1.229], [-2.007, 10.427, -1.229], [-4.013, 0.0, 1.229], [-6.02, 3.476, 1.229], [-2.007, 3.476, 1.229], [-4.013, 6.951, 1.229], [-6.02, -3.476, 1.229], [-8.027, 0.0, 1.229], [0.0, 0.0, 1.229], [-2.007, 1.158, 2.048], [-4.013, 4.634, 2.048], [-8.027, -2.317, 2.048], [-2.007, 8.11, 2.048], [-4.013, -2.317, 2.048], [-6.02, 1.158, 2.048], [-8.027, 4.634, 2.048], [-2.007, 1.158, 4.506], [-4.013, 4.634, 4.506], [-8.027, -2.317, 4.506], [-2.007, 8.11, 4.506], [-4.013, -2.317, 4.506], [-6.02, 1.158, 4.506], [-8.027, 4.634, 4.506], [-8.027, -4.634, 5.325], [-2.007, 5.793, 5.325], [-6.02, -1.158, 5.325], [-8.027, 2.317, 5.325], [-2.007, -1.158, 5.325], [-4.013, 2.317, 5.325], [-6.02, 5.793, 5.325], [-4.017, 2.316, 7.724], [-8.031, 2.323, 7.726], [-6.025, -1.162, 7.726], [-6.004, 5.825, 7.837], [-1.994, -1.19, 7.84], [-2.045, 5.795, 7.842], [-8.031, -4.633, 7.898], [-6.016, 3.43, 8.553], [-4.064, 0.017, 8.555], [-7.991, 0.033, 8.555], [-2.06, 3.438, 8.729], [-9.987, 3.456, 8.732], [-6.031, -3.423, 8.738], [-4.017, 6.952, 8.963], [-7.723, 0.37, 11.022], [-5.86, 3.04, 11.022], [-4.48, 0.098, 11.023], [-8.872, 3.179, 11.069], [-6.347, -2.304, 11.073], [-2.856, 2.643, 11.071], [-7.125, 5.538, 11.113], [-1.22, 4.986, 11.12], [-1.691, -0.056, 11.118], [-3.425, -2.519, 11.115], [-2.487, 7.716, 11.114], [-4.131, 5.262, 11.117], [-8.032, -4.627, 11.187], [-6.174, -0.533, 13.139], [-7.42, 2.148, 13.139], [-4.475, 1.887, 13.138], [-6.646, -5.603, 13.259], [-1.544, 1.616, 13.261], [-7.877, -2.938, 13.262], [-3.236, -0.802, 13.241], [-9.121, -0.263, 13.241], [-5.715, 4.566, 13.242], [-4.946, -3.216, 13.253], [-2.768, 4.294, 13.253], [-2.332, 9.376, 13.254], [-4.018, 6.96, 13.263], [-6.023, 1.168, 14.337], [-7.71, -1.23, 14.392], [-3.104, 0.905, 14.392], [-7.257, 3.827, 14.392], [-8.947, 1.44, 14.39], [-4.797, -1.501, 14.39], [-4.326, 3.564, 14.39], [-0.162, 0.636, 14.425], [-6.486, -3.918, 14.425], [-1.388, 3.31, 14.425], [-2.623, 5.981, 14.42], [-5.563, 6.244, 14.42], [-3.864, 8.657, 14.421], [-7.553, 0.462, 15.605], [-4.648, 0.195, 15.604], [-5.87, 2.846, 15.604], [-2.947, 2.591, 15.634], [-8.794, 3.121, 15.634], [-6.33, -2.209, 15.634], [-8.031, -4.625, 15.658], [-7.104, 5.525, 15.648], [-1.231, 5.005, 15.648], [-1.71, -0.077, 15.648], [-3.405, -2.484, 15.644], [-4.171, 5.262, 15.644], [-2.468, 7.676, 15.644], [-3.253, -0.79, 16.881], [-4.482, 1.877, 16.874], [-6.175, -0.522, 16.875], [-7.87, -2.929, 16.89], [-1.55, 1.614, 16.89], [-5.712, 4.543, 16.88], [-7.406, 2.145, 16.874], [-9.099, -0.252, 16.881], [-2.777, 4.286, 16.886], [-4.943, -3.202, 16.886], [-6.638, -5.611, 16.89], [-2.318, 9.369, 16.886], [-4.014, 6.96, 16.886], [-6.024, 1.166, 18.141], [-7.257, 3.837, 18.148], [-8.954, 1.436, 18.148], [-2.625, 5.981, 18.153], [-4.325, 3.571, 18.147], [-6.486, -3.913, 18.156], [-0.16, 0.632, 18.156], [-3.864, 8.653, 18.153], [-5.56, 6.245, 18.152], [-7.719, -1.237, 18.15], [-1.393, 3.307, 18.156], [-3.095, 0.9, 18.149], [-4.791, -1.506, 18.148], [-4.636, 0.183, 19.374], [-5.867, 2.857, 19.371], [-7.564, 0.454, 19.374], [-1.233, 5.0, 19.378], [-2.934, 2.592, 19.376], [-7.102, 5.53, 19.376], [-8.801, 3.128, 19.376], [-2.47, 7.673, 19.376], [-4.166, 5.264, 19.374], [-6.332, -2.222, 19.378], [-8.029, -4.625, 19.381], [-1.703, -0.08, 19.378], [-3.4, -2.49, 19.376], [-7.414, 2.145, 20.597], [-6.642, -5.605, 20.605], [-2.32, 9.366, 20.601], [-4.015, 6.958, 20.6], [-5.713, 4.552, 20.597], [-7.876, -2.934, 20.613], [-1.548, 1.613, 20.606], [-3.247, -0.797, 20.6], [-4.946, -3.203, 20.605], [-9.109, -0.261, 20.605], [-2.778, 4.284, 20.604], [-4.48, 1.877, 20.596], [-6.181, -0.531, 20.603], [-6.026, 1.161, 21.86], [-7.257, 3.843, 21.86], [-8.953, 1.435, 21.865], [-2.615, 5.973, 21.87], [-4.318, 3.569, 21.86], [-6.49, -3.913, 21.877], [-0.157, 0.642, 21.871], [-3.861, 8.651, 21.866], [-5.558, 6.241, 21.865], [-7.72, -1.246, 21.877], [-1.386, 3.307, 21.878], [-3.092, 0.898, 21.865], [-4.797, -1.516, 21.869]]}, "structure_relaxed_in_r2scan": {"lattice_angstrom": [[-2.007, 10.427, 0.0], [-8.027, -6.951, 0.0], [0.15, 1.725, 38.734]], "species": ["Ti", "Ti", "Ti", "Ti", "Ti", "Ti", "Ti", "Ti", "Ti", "Ti", "Ti", "Ti", "Ti", "N", "N", "N", "N", "N", "N", "N", "N", "N", "N", "N", "N", "N", "Ti", "Ti", "Ti", "Ti", "Ti", "Ti", "Ti", "Ti", "Ti", "Ti", "Ti", "Ti", "Ti", "Ge", "Ge", "Ge", "Ge", "Ge", "Ge", "Ge", "Ge", "Ge", "Ge", "Ge", "Ge", "Ge", "Ge", "Ge", "Ge", "Ge", "Ge", "Ge", "Ge", "Ge", "Ge", "Ge", "Ge", "Ge", "Ge", "Ge", "Ge", "Ge", "Ge", "Ge", "Ge", "Ge", "Ge", "Ge", "Ge", "Ge", "Ge", "Ge", "Ge", "Ge", "Ge", "Ge", "Ge", "Ge", "Ge", "Ge", "Ge", "Ge", "Ge", "Ge", "Ge", "Ge", "Ge", "Ge", "Ge", "Ge", "Ge", "Ge", "Ge", "Ge", "Ge", "Ge", "Ge", "Ge", "Ge", "Ge", "Ge", "Ge", "Ge", "Ge", "Ge", "Ge", "Ge", "Ge", "Ge", "Ge", "Ge", "Ge", "Ge", "Ge", "Ge", "Ge", "Ge", "Ge", "Ge", "Ge", "Ge", "Ge", "Ge", "Ge", "Ge", "Ge", "Ge", "Ge", "Ge", "Ge", "Ge", "Ge", "Ge", "Ge", "Ge", "Ge", "Ge", "Ge", "Ge", "Ge", "Ge", "Ge", "Ge", "Ti", "Ti", "Ti", "Ti", "Ti", "Ti", "Ti", "Ti", "Ti", "Ti", "Ti", "Ti", "Ti", "N", "N", "N", "N", "N", "N", "N", "N", "N", "N", "N", "N", "N", "Ti", "Ti", "Ti", "Ti", "Ti", "Ti", "Ti", "Ti", "Ti", "Ti", "Ti", "Ti", "Ti", "N", "N", "N", "N", "N", "N", "N", "N", "N", "N", "N", "N", "N", "Ti", "Ti", "Ti", "Ti", "Ti", "Ti", "Ti", "Ti", "Ti", "Ti", "Ti", "Ti", "Ti", "N", "N", "N", "N", "N", "N", "N", "N", "N", "N", "N", "N", "N", "Ti", "Ti", "Ti", "Ti", "Ti", "Ti", "Ti", "Ti", "Ti", "Ti", "Ti", "Ti", "Ti", "N", "N", "N", "N", "N", "N", "N", "N", "N", "N", "N", "N", "N"], "cartesian_positions_angstrom": [[-5.556, 6.211, -15.647], [-2.624, 5.948, -15.646], [-3.861, 8.619, -15.645], [-4.785, -1.545, -15.658], [-4.316, 3.54, -15.656], [-8.957, 1.403, -15.657], [-6.02, 1.133, -15.67], [-7.265, 3.814, -15.646], [-3.071, 0.868, -15.643], [-7.72, -1.287, -15.647], [-6.487, -3.954, -15.62], [-1.382, 3.27, -15.619], [-0.156, 0.603, -15.617], [-3.402, -2.521, -14.426], [-4.161, 5.229, -14.429], [-2.468, 7.649, -14.426], [-4.636, 0.15, -14.445], [-5.857, 2.825, -14.446], [-7.562, 0.431, -14.446], [-7.105, 5.494, -14.407], [-1.702, -0.104, -14.401], [-1.224, 4.968, -14.406], [-6.337, -2.26, -14.413], [-2.918, 2.559, -14.411], [-8.802, 3.109, -14.413], [-8.026, -4.657, -14.363], [-4.012, 6.924, -13.278], [-3.27, -0.834, -13.274], [-5.692, 4.5, -13.281], [-9.098, -0.262, -13.279], [-4.938, -3.24, -13.269], [-2.772, 4.26, -13.268], [-2.321, 9.337, -13.267], [-4.475, 1.835, -13.288], [-6.187, -0.553, -13.287], [-7.401, 2.124, -13.288], [-7.871, -2.958, -13.178], [-6.631, -5.645, -13.176], [-1.549, 1.581, -13.176], [-6.022, 1.147, -11.153], [-5.512, 6.152, -11.132], [-2.589, 6.025, -11.128], [-3.938, 8.611, -11.125], [-4.872, -1.522, -11.12], [-8.903, 1.453, -11.118], [-4.298, 3.467, -11.12], [-7.737, -1.141, -11.11], [-7.126, 3.778, -11.112], [-3.192, 0.78, -11.103], [-6.318, -3.897, -11.069], [-1.513, 3.41, -11.068], [-0.206, 0.449, -11.068], [-4.012, 6.964, -8.855], [-7.997, -0.071, -8.715], [-6.1, 3.489, -8.712], [-3.962, 0.069, -8.704], [-1.974, 3.462, -8.593], [-8.028, -6.915, -8.595], [-6.049, -3.495, -8.598], [-6.019, 1.16, -7.876], [-3.985, -2.29, -7.852], [-4.047, 4.652, -7.854], [-1.995, 8.074, -7.848], [-8.026, -2.325, -7.74], [-8.032, 4.641, -7.739], [-1.993, 1.162, -7.737], [-8.027, -2.317, -5.325], [-2.007, 8.11, -5.325], [-6.02, 1.158, -5.325], [-8.027, 4.634, -5.325], [-2.007, 1.158, -5.325], [-4.013, 4.634, -5.325], [-4.013, -2.317, -5.325], [-6.02, -1.158, -4.506], [-8.027, 2.317, -4.506], [-4.013, 2.317, -4.506], [-6.02, 5.793, -4.506], [-8.027, -4.634, -4.506], [-2.007, 5.793, -4.506], [-2.007, -1.158, -4.506], [-6.02, -1.158, -2.048], [-8.027, 2.317, -2.048], [-4.013, 2.317, -2.048], [-6.02, 5.793, -2.048], [-8.027, -4.634, -2.048], [-2.007, 5.793, -2.048], [-2.007, -1.158, -2.048], [-4.013, 0.0, -1.229], [-6.02, 3.476, -1.229], [-2.007, 3.476, -1.229], [-4.013, 6.951, -1.229], [-6.02, -3.476, -1.229], [-8.027, 0.0, -1.229], [-2.007, 10.427, -1.229], [-4.013, 0.0, 1.229], [-6.02, 3.476, 1.229], [-2.007, 3.476, 1.229], [-4.013, 6.951, 1.229], [-6.02, -3.476, 1.229], [-8.027, 0.0, 1.229], [0.0, 0.0, 1.229], [-2.007, 1.158, 2.048], [-4.013, 4.634, 2.048], [-8.027, -2.317, 2.048], [-2.007, 8.11, 2.048], [-4.013, -2.317, 2.048], [-6.02, 1.158, 2.048], [-8.027, 4.634, 2.048], [-2.007, 1.158, 4.506], [-4.013, 4.634, 4.506], [-8.027, -2.317, 4.506], [-2.007, 8.11, 4.506], [-4.013, -2.317, 4.506], [-6.02, 1.158, 4.506], [-8.027, 4.634, 4.506], [-8.027, -4.634, 5.325], [-2.007, 5.793, 5.325], [-6.02, -1.158, 5.325], [-8.027, 2.317, 5.325], [-2.007, -1.158, 5.325], [-4.013, 2.317, 5.325], [-6.02, 5.793, 5.325], [-4.025, 2.313, 7.738], [-8.021, 2.309, 7.739], [-6.021, -1.151, 7.739], [-6.031, 5.827, 7.85], [-1.973, -1.176, 7.854], [-2.036, 5.765, 7.851], [-8.027, -4.637, 7.876], [-6.018, 3.437, 8.595], [-4.045, 0.012, 8.592], [-7.998, 0.017, 8.596], [-2.056, 3.406, 8.705], [-9.953, 3.46, 8.71], [-6.05, -3.404, 8.712], [-4.015, 6.94, 8.854], [-7.729, 0.409, 11.068], [-5.818, 3.017, 11.067], [-4.506, 0.06, 11.067], [-8.929, 3.163, 11.111], [-6.31, -2.347, 11.108], [-2.829, 2.682, 11.102], [-7.148, 5.487, 11.118], [-1.152, 4.986, 11.119], [-1.724, -0.003, 11.12], [-3.432, -2.56, 11.127], [-2.516, 7.74, 11.13], [-4.091, 5.279, 11.123], [-8.025, -4.634, 11.152], [-6.176, -0.53, 13.177], [-7.416, 2.158, 13.175], [-4.472, 1.883, 13.176], [-6.646, -5.611, 13.287], [-1.546, 1.629, 13.288], [-7.86, -2.934, 13.286], [-3.248, -0.795, 13.267], [-9.11, -0.247, 13.267], [-5.706, 4.554, 13.268], [-4.949, -3.225, 13.277], [-2.751, 4.297, 13.274], [-2.336, 9.391, 13.28], [-4.015, 6.966, 13.277], [-6.022, 1.169, 14.362], [-7.71, -1.227, 14.412], [-3.102, 0.905, 14.411], [-7.253, 3.83, 14.412], [-8.949, 1.446, 14.406], [-4.797, -1.504, 14.405], [-4.319, 3.568, 14.401], [-0.163, 0.639, 14.446], [-6.485, -3.919, 14.445], [-1.385, 3.314, 14.444], [-2.619, 5.985, 14.425], [-5.56, 6.242, 14.425], [-3.866, 8.662, 14.428], [-7.56, 0.466, 15.619], [-4.639, 0.194, 15.618], [-5.865, 2.861, 15.616], [-2.949, 2.595, 15.642], [-8.789, 3.125, 15.646], [-6.327, -2.2, 15.646], [-8.027, -4.621, 15.669], [-7.097, 5.536, 15.657], [-1.236, 5.009, 15.657], [-1.704, -0.077, 15.655], [-3.397, -2.484, 15.646], [-4.166, 5.272, 15.644], [-2.472, 7.679, 15.646], [-3.254, -0.79, 16.89], [-4.482, 1.879, 16.882], [-6.178, -0.52, 16.883], [-7.87, -2.926, 16.899], [-1.551, 1.617, 16.898], [-5.71, 4.546, 16.89], [-7.407, 2.149, 16.882], [-9.102, -0.249, 16.889], [-2.779, 4.29, 16.892], [-4.942, -3.199, 16.894], [-6.638, -5.607, 16.899], [-2.32, 9.37, 16.894], [-4.016, 6.962, 16.891], [-6.022, 1.167, 18.148], [-7.26, 3.84, 18.16], [-8.955, 1.435, 18.158], [-2.625, 5.984, 18.166], [-4.321, 3.575, 18.16], [-6.486, -3.912, 18.169], [-0.156, 0.633, 18.169], [-3.864, 8.656, 18.165], [-5.561, 6.247, 18.166], [-7.72, -1.238, 18.162], [-1.39, 3.311, 18.167], [-3.092, 0.903, 18.162], [-4.789, -1.504, 18.158], [-4.636, 0.186, 19.363], [-5.866, 2.86, 19.362], [-7.565, 0.456, 19.364], [-1.235, 5.002, 19.37], [-2.935, 2.594, 19.367], [-7.103, 5.536, 19.366], [-8.801, 3.129, 19.367], [-2.471, 7.676, 19.367], [-4.167, 5.267, 19.367], [-6.332, -2.218, 19.37], [-8.031, -4.622, 19.371], [-1.704, -0.078, 19.367], [-3.4, -2.486, 19.366], [-7.412, 2.149, 20.565], [-6.637, -5.602, 20.574], [-2.317, 9.369, 20.567], [-4.014, 6.959, 20.568], [-5.715, 4.556, 20.564], [-7.875, -2.929, 20.586], [-1.549, 1.614, 20.574], [-3.246, -0.795, 20.568], [-4.942, -3.197, 20.575], [-9.108, -0.258, 20.575], [-2.779, 4.286, 20.572], [-4.48, 1.878, 20.566], [-6.178, -0.524, 20.572], [-6.027, 1.164, 21.834], [-7.259, 3.845, 21.834], [-8.955, 1.437, 21.839], [-2.617, 5.979, 21.843], [-4.32, 3.572, 21.835], [-6.49, -3.911, 21.852], [-0.161, 0.643, 21.843], [-3.862, 8.654, 21.843], [-5.558, 6.246, 21.84], [-7.719, -1.243, 21.85], [-1.389, 3.31, 21.851], [-3.092, 0.9, 21.841], [-4.796, -1.513, 21.845]]}}], "notes_on_the_results": {"notes": ["at hole barriers under 0.02 eV the Fermi level is inside r²SCAN's own valence band, whose holes may hold the barrier up", "the search could add or remove atoms at the chemical potentials given, as if from a reservoir, and the interface energy includes what that gained; had the two crystals been their only source, with pure elements left over, the same cells would give 3.79 J/m², or less if those elements reacted in turn"]}, "run_times": ["structure search with the learned potential PET-MAD, 4 runs (139 to 253 atoms): 583 to 966 s each on 16 vCPUs (AMD EPYC, Intel Xeon).", "r²SCAN relaxation in our DFT code, 2 runs (139 atoms): 225 to 806 s each on 16 vCPUs (AMD EPYC).", "r²SCAN single point in our DFT code (139 atoms): 1,114 s on 16 vCPUs (Intel Xeon).", "r²SCAN single point in our DFT code (139 atoms): 158 s on 16 vCPUs (AMD EPYC).", "r²SCAN relaxation in our DFT code (253 atoms): 273 s on 60 vCPUs (AMD EPYC).", "r²SCAN single point in our DFT code (253 atoms): 363 s on 60 vCPUs (AMD EPYC)."]}